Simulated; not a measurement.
{"formula": "Ba2ScHfS6", "space_group": "Fm-3m", "property": "plasma frequency and Fermi velocity", "method": {"name": "r²SCAN+rVV10", "program": "The DFT code and BoltzTraP2 26.3.1", "known_error": "In our tests on 28 metals, its plasma frequencies missed the measured ones by 13% in the median and were mostly too high, most of all in the magnets Fe and FeSn, at 1.7 and 2.6 times the measured."}, "notes": ["BoltzTraP2 interpolated the bands from 84 irreducible k-points. The sums over the Fermi surface are at 300 K, without spin–orbit coupling. The plasma frequency is Drude's, unscreened. All electrons are taken to have one mean free path λ, which isn't calculated. Correlations that make electrons heavier are left out."], "caution": "The crystal's structure or ground state is in some doubt; see the notes after the results.", "structure": {"cell": {"a": 9.958}, "sites": [["Ba", "8c", 0.25, 0.25, 0.25], ["Sc", "4a", 0, 0, 0], ["Hf", "4b", 0.5, 0.5, 0.5], ["S", "24e", 0.2507, 0, 0]], "relaxed_in": "r²SCAN+rVV10", "starting_structure": "a calculated one from the Alexandria database"}, "values": {"plasma_frequency_eV": 2.25, "rms_fermi_velocity_1e5_m_per_s": 3.45, "resistivity_times_mean_free_path_1e-16_ohm_m2": 33.9}, "ground_state": {"method": "r²SCAN+rVV10", "program": "dft", "energy_above_hull_meV_per_atom": 87, "magnetic_order": "none", "kind_of_order_is_decided_in_this_method": false}, "notes_on_the_results": {"notes": ["On their own k-mesh, these sums have 0.40 states per eV and atom at the Fermi level.", "The remaining notes are on the crystal's structure and ground state.", "The magnetic order is undecided, since the lowest states are too close to rank with confidence."]}, "run_times": {"this_property": ["r²SCAN+rVV10 single point with band energies, 2 runs (10 atoms, 6×6×6 k-mesh): 8 s (bands at 45 k-points) and 18 s (bands at 20 k-points) on 4 vCPUs (AMD EPYC).", "r²SCAN+rVV10 single point with band energies, 3 runs (10 atoms, 6×6×6 k-mesh): from 7 s (bands at 84 k-points) to 16 s (bands at 320 k-points) on 16 vCPUs (AMD EPYC), summing to 37 s.", "BoltzTraP2, band interpolation and Boltzmann transport, 3 runs (10 atoms, 6 bands): from 2 s (20 irreducible k-points) to 3 s (84 irreducible k-points) on 4 vCPUs (AMD EPYC), summing to 7 s.", "Together these used 12 vCPU-minutes."]}}